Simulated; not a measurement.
{"formula": "SrSc2Mg9", "space_group": "R-3m", "property": "plasma frequency and Fermi velocity", "method": {"name": "r²SCAN", "program": "The DFT code and BoltzTraP2 26.3.1", "known_error": "In our tests on 28 metals, its plasma frequencies missed the measured ones by 13% in the median and were mostly too high, most of all in the magnets Fe and FeSn, at 1.7 and 2.6 times the measured."}, "notes": ["BoltzTraP2 interpolated the bands from 4336 irreducible k-points. The sums over the Fermi surface are at 300 K, without spin–orbit coupling. The plasma frequency is Drude's, unscreened. All electrons are taken to have one mean free path λ, which isn't calculated. Correlations that make electrons heavier are left out.", "These are the figures of the magnetic order that is given, and can change much with that order."], "caution": "The crystal's structure or ground state is in some doubt; see the notes after the results.", "values": {"plasma_frequency_eV": 3.52, "rms_fermi_velocity_1e5_m_per_s": 4.01, "resistivity_times_mean_free_path_1e-16_ohm_m2": 17.5, "spin_polarisation_of_current_percent": -23}, "structure": {"cell": {"a": 6.004, "c": 29.301}, "sites": [["Sr", "3a", 0, 0, 0], ["Sc", "6c", 0, 0, 0.1492], ["Mg", "3b", 0, 0, 0.5], ["Mg", "6c", 0, 0, 0.3344], ["Mg", "18h", 0.1634, 0.8366, 0.2458]], "relaxed_in": "r²SCAN", "starting_structure": "a calculated one from the Alexandria database"}, "ground_state": {"method": "r²SCAN", "program": "dft", "energy_above_hull_meV_per_atom": 43, "magnetic_order": "ferromagnetic", "kind_of_order_is_decided_in_this_method": false}, "notes_on_the_results": {"notes": ["The resistivity times λ is 17.1 × 10⁻¹⁶ Ω m² in the ab plane and 18.1 along c, with a harmonic mean of 17.5.", "The mean plasma frequency is 2.18 eV for the majority spin and 2.76 eV for the minority spin, which add in squares. In these sums the two spins have 0.42 and 0.33 states per eV and atom, with root-mean-square velocities of 3.32 and 4.75 × 10⁵ m/s. With one relaxation time, the current's spin polarisation is 23%, in favour of the minority spin.", "The remaining notes are on the crystal's structure and ground state.", "The magnetic order is undecided, since the lowest states are too close to rank with confidence. DFT often gives a metal weak moments that the real one lacks, so this one's may not be real."]}, "run_times": {"this_property": ["r²SCAN single point with band energies, 15 runs (12 atoms, 338 k-points, spin-polarised): from 26 s (bands at 35 k-points) to 85 s (bands at 1,084 k-points) on 16 vCPUs (AMD EPYC), summing to 14 min.", "BoltzTraP2, band interpolation and Boltzmann transport, 5 runs (12 atoms, 16 bands): from 6 s (35 irreducible k-points) to 30 s (1,513 irreducible k-points) on 4 vCPUs (AMD EPYC), summing to 63 s.", "BoltzTraP2, band interpolation and Boltzmann transport (12 atoms, 16 bands, 4,336 irreducible k-points): 71 s on 32 vCPUs (AMD EPYC).", "Together these used 4.5 vCPU-hours."]}}